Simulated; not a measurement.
{"formula": "ZrTiNi2Sn2", "space_group": "Pm", "property": "band gap", "method": {"name": "HSE06, without phonons or spin–orbit coupling, but for the values that name the coupling", "program": "dft", "known_error": "In our tests on eight compounds of Cr, Fe, Co or Ni without moments, HSE06's gap was always wider than the measured one, by 0.5 to 2.3 eV, about as much as it lay above plain r²SCAN's."}, "notes": ["The change that spin–orbit coupling makes to the gap is from HSE06 made self-consistent with it."], "structure": {"cell": {"a": 8.508, "b": 4.253, "c": 12.756, "beta": 109.45}, "sites": [["Zr", "1a", 0, 0, 0], ["Zr", "1a", 0.25, 0, 0.5004], ["Zr", "1a", 0.5008, 0, 0.0019], ["Zr", "1b", 0.1253, 0.5, 0.7502], ["Ti", "1a", 0.7484, 0, 0.4987], ["Ti", "1b", 0.3758, 0.5, 0.2516], ["Ti", "1b", 0.6238, 0.5, 0.7486], ["Ti", "1b", 0.8745, 0.5, 0.2502], ["Ni", "1a", 0.1868, 0, 0.8753], ["Ni", "1a", 0.4401, 0, 0.3734], ["Ni", "1a", 0.6869, 0, 0.8717], ["Ni", "1a", 0.9326, 0, 0.3735], ["Ni", "1b", 0.0639, 0.5, 0.1308], ["Ni", "1b", 0.3183, 0.5, 0.626], ["Ni", "1b", 0.5668, 0.5, 0.1313], ["Ni", "1b", 0.8066, 0.5, 0.6217], ["Sn", "1a", 0.1254, 0, 0.2518], ["Sn", "1a", 0.3811, 0, 0.7505], ["Sn", "1a", 0.6267, 0, 0.2537], ["Sn", "1a", 0.8661, 0, 0.7447], ["Sn", "1b", 0.2527, 0.5, 0.0057], ["Sn", "1b", 0.5043, 0.5, 0.4978], ["Sn", "1b", 0.7501, 0.5, 0.0002], ["Sn", "1b", 0.9915, 0.5, 0.4966]], "relaxed_in": "r²SCAN", "starting_structure": "a calculated one from the Open Quantum Materials Database"}, "values": {"band_gap_eV": 0.57, "gap_type": "direct", "valence_top_at": "Γ", "conduction_bottom_at": "Γ", "least_direct_gap_eV": 0.57, "band_gap_with_spin_orbit_eV": 0.57, "least_direct_gap_with_spin_orbit_eV": 0.57}, "ground_state": {"method": "r²SCAN", "program": "dft", "energy_above_hull_meV_per_atom": 14, "band_gap_eV": 0.56, "band_gap_with_spin_orbit_eV": 0.56, "magnetic_order": "none"}, "run_times": {"this_property": ["HSE06 single point with band energies (24 atoms, 50 k-points, bands at 6 k-points): 92 s on 32 vCPUs (AMD EPYC).", "HSE06 single point (24 atoms, 12 k-points): 34 s on 16 vCPUs (AMD EPYC).", "HSE06+SOC single point (24 atoms, 12 k-points): 2.9 min on 32 vCPUs (AMD EPYC).", "Together these used 2.5 vCPU-hours."]}}